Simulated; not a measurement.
{"formula": "Gd3(BO3)S3", "space_group": "P-1", "property": "band gap and magnetic moments under pressure", "method": {"name": "r²SCAN, from cells of slightly less and more volume with the shape and atoms relaxed, at 0 K", "program": "dft", "known_error": "In our tests of r²SCAN on nine mostly stiff crystals without moments, the gap's dE/d ln V was on average 1.0 eV from the measured one and its dE/dP 7 meV per GPa, though a soft crystal's error per GPa can be many times that, and those tests say nothing of a magnet's slopes."}, "notes": ["The remaining notes are on the crystal's structure and ground state.", "The gap in r²SCAN is typically 20 to 30% too narrow, by our tests.", "r²SCAN can choose the wrong magnetic order, or give one to a crystal that really has none."], "caution": "The crystal's structure or ground state is in some doubt; see the notes after the results.", "values": {"gap_slope_with_pressure_meV_per_GPa": -18.8, "gap_slope_with_log_volume_eV": 1.83, "least_direct_gap_slope_with_log_volume_eV": 1.76, "log_moment_slope_with_log_volume": 0.01, "hydrostatic_bulk_modulus_GPa": 97.5}, "structure": {"cell": {"a": 3.983, "b": 7.609, "c": 11.186, "alpha": 91.25, "beta": 91.24, "gamma": 90.49}, "sites": [["Gd", "2i", 0.2262, 0.2379, 0.006], ["Gd", "2i", 0.2294, 0.6298, 0.6771], ["Gd", "2i", 0.2639, 0.1397, 0.6477], ["B", "2i", 0.3912, 0.5602, 0.1478], ["O", "2i", 0.2654, 0.6297, 0.0442], ["O", "2i", 0.2776, 0.4014, 0.1882], ["O", "2i", 0.3216, 0.3638, 0.802], ["S", "2i", 0.2367, 0.6264, 0.4176], ["S", "2i", 0.252, 0.9413, 0.8602], ["S", "2i", 0.2533, 0.1158, 0.395]], "relaxed_in": "r²SCAN", "starting_structure": "a measured one from the Crystallography Open Database"}, "ground_state": {"method": "r²SCAN", "program": "dft", "energy_above_hull_meV_per_atom": 0, "band_gap_eV": 1.84, "magnetic_order": "antiferromagnetic", "kind_of_order_is_decided_in_this_method": false}, "notes_on_the_results": {"notes": ["With 2% less and more volume (steps of 0.02 in ln V), and the shape and atoms relaxed, in the same magnetic order, the pressure changes by +2.04 and −1.86 GPa, which is a bulk modulus of 97.5 GPa. Each 1% of volume changes a by 0.35%, b by 0.34% and c by 0.31%, and the angles too.", "The r²SCAN gap changes by −40 meV when squeezed and by +34 meV when stretched, so dE/d ln V is 1.83 eV and dE/dP is −18.8 meV per GPa.", "The least direct gap changes by −38 meV when squeezed and by +32 meV when stretched, so its dE/d ln V is 1.76 eV and its dE/dP is −18.0 meV per GPa.", "The integral of the spin density's size, which is 2.13 μB per atom, changes by −0.03% when squeezed and by +0.03% when stretched, so d ln m/d ln V is 0.01.", "The remaining notes are on the crystal's structure and ground state.", "The magnetic order is undecided, since the lowest states are too close to rank with confidence.", "The gap depends on the order: in r²SCAN and on the same k-points, another state, with a net moment of 7.0 μB per formula unit, has a gap that is 0.21 eV narrower."]}, "run_times": {"this_property": ["r²SCAN relaxation in a fixed cell, 9 runs (20 atoms, 120 k-points, spin-polarised): from 1.8 min (3 steps) to 4.2 min (6 steps) on 16 vCPUs (AMD EPYC), summing to 28 min.", "r²SCAN single point with band energies, 3 runs (20 atoms, 120 k-points, spin-polarised): from 54 s (bands at 62 k-points) to 78 s (bands at 43 k-points) on 16 vCPUs (AMD EPYC), summing to 3.3 min.", "Together these used 8.3 vCPU-hours."]}}